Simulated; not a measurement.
{"formula": "NbIr3Al2", "space_group": "P4/mmm", "property": "Mössbauer parameters", "of": {"nucleus": "193Ir"}, "method": {"name": "r²SCAN", "program": "dft", "known_error": "These runs use's own PAW data, which differ from the ground state's."}, "notes": ["Spin–orbit coupling is left out, which can move the gradients at and beside Ir. In our tests it moved some heavy elements' by next to nothing, and Bi's in Bi₂Se₃ by over half."], "values": {"sites": {"Ir1": {"isomer_shift_mm_per_s": -0.39, "quadrupole_splitting_mm_per_s": 1.03, "Vzz_1e21_V_per_m2": 6.65, "asymmetry": 0, "Vzz_axis": "along c"}, "Ir2": {"isomer_shift_mm_per_s": 0.49, "quadrupole_splitting_mm_per_s": 0.56, "Vzz_1e21_V_per_m2": 3.63, "asymmetry": 0, "Vzz_axis": "along c"}}, "mean_isomer_shift_mm_per_s": 0.2}, "structure": {"cell": {"a": 2.915, "c": 10.039}, "sites": [["Nb", "1a", 0, 0, 0], ["Ir", "1d", 0.5, 0.5, 0.5], ["Ir", "2h", 0.5, 0.5, 0.1918], ["Al", "2g", 0, 0, 0.3441]], "relaxed_in": "r²SCAN", "starting_structure": "a calculated one from the Alexandria database"}, "ground_state": {"method": "r²SCAN", "program": "dft", "energy_above_hull_meV_per_atom": 0, "magnetic_order": "none"}, "notes_on_the_results": {"notes": ["The parameters are for atoms at rest. Velocities are for the γ ray of 73 keV. The splitting has the sign of eQVzz, for the ground level's tabulated quadrupole moment Q of +751 mb (Stone, IAEA, INDC(NDS)-0833, 2021). A site's number counts its element's sites in the structure's order.", "By Löwdin's projections in the DFT code, Ir1's d orbitals hold 8.21 electrons, and dxy + dx²−y² − (dxz + dyz)/2 − dz² is −0.02, with z along the axis of Vzz; Ir2's d orbitals hold 8.05 electrons, and dxy + dx²−y² − (dxz + dyz)/2 − dz² is −0.03, with z along the axis of Vzz. These counts move charge from anions to cations, so they compare only between sites with like neighbours, and to about 0.03 electron. A positive imbalance makes Vzz more positive, but uneven p orbitals, which aren't counted, often outweigh it.", "The isomer shift is against Ir metal, from the density at the nucleus by a straight line that is fitted to the measured shifts of 7 sites. So few sites make the known error itself unsure, and five of them are complex ions, which we calculated in salts of our own choice."]}, "run_times": {"this_property": ["r²SCAN single point with electric field gradients (6 atoms, 4,704 k-points): 29 s on 4 vCPUs (Intel Xeon).", "r²SCAN single point with electric field gradients on a coarser k-mesh as a check (6 atoms, 2,312 k-points): 18 s on 4 vCPUs (Intel Xeon).", "r²SCAN single point (6 atoms, 1,014 k-points): 12 s on 4 vCPUs (AMD EPYC).", "Together these used 3.9 vCPU-minutes."]}}